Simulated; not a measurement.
{"formula": "BiIn2GaS6", "space_group": "P2_1/m", "property": "surface energy and band edges", "of": {"face": "(1 0 -1)", "termination": "S (out of InS), with In (out of InS) at 0.73 Å and S at 1.01 Å beneath it as cut"}, "method": {"name": "r²SCAN+rVV10 on a slab, with HSE06 for the band edges that are marked so", "program": "dft", "known_error": "In our tests on ten faces, ionisation energies were on average 0.4 eV off in HSE06 and 0.8 in r²SCAN, and up to 1.1 and 1.7 too low (MgO), and seven faces' affinities 0.3 and 0.4 eV off on average, and up to 0.9 and 1.2; the surface energy is untested."}, "notes": ["The band edges are the crystal's own, and leave out the face's states in the gap.", "Layers, chains or molecules can stay where the learned potential left them, with forces under the limit, so the outer atoms' moves are unsure.", "The cut isn't flat, but goes round some atoms.", "The cut breaks 4.3 In–S (2.72 Å) bonds per nm², besides 8.5 Bi–S (3.11 Å) contacts, for the two new faces together.", "The slab is bare and stoichiometric. A learned potential (PET-OMat) chose its cut and starting positions, from which r²SCAN+rVV10 relaxed it, with its middle held. A reconstruction may have been missed.", "The remaining notes are on the crystal's structure and ground state.", "Without spin–orbit coupling, the gap in r²SCAN+rVV10 of a compound of Pb, Bi or Po can be far wider than the real one, as it is in PbTe and Bi₂Te₃.", "With spin–orbit coupling a gap in r²SCAN+rVV10 is usually too narrow, so it needn't be nearer the real one than the gap without."], "caution": "Some of these results are doubtful; see the notes after them.", "structure": {"cell": {"a": 11.186, "b": 3.8, "c": 12.283, "beta": 116.81}, "sites": [["Bi", "2e", 0.0936, 0.25, 0.388], ["In", "2e", 0.2401, 0.25, 0.7764], ["In", "2e", 0.4498, 0.25, 0.3563], ["Ga", "2e", 0.6666, 0.25, 0.9058], ["S", "2e", 0.0109, 0.25, 0.7803], ["S", "2e", 0.2381, 0.25, 0.1309], ["S", "2e", 0.4584, 0.25, 0.7336], ["S", "2e", 0.6418, 0.25, 0.0769], ["S", "2e", 0.656, 0.25, 0.5688], ["S", "2e", 0.8593, 0.25, 0.396]], "relaxed_in": "r²SCAN+rVV10", "starting_structure": "a calculated one from the Materials Project", "slab": {"atoms": 60, "thickness_A": 29.8, "surface_cell": {"a": 3.8, "b": 12.33, "gamma": 90.0}}}, "values": {"surface_energy_J_per_m2": 0.44, "ionisation_energy_eV": 6.47, "electron_affinity_eV": 4.25, "ionisation_energy_hse06_eV": 6.77, "electron_affinity_hse06_eV": 4.06, "gap_at_face_eV": 1.83, "filled_surface_states_above_valence_top_eV": 0.18, "empty_surface_states_below_conduction_bottom_eV": 0.22, "tensile_surface_stress_averaged_over_directions_N_per_m": 0.1, "outer_atoms_move_out_from_slab_middle_A": {"S": -0.68}}, "ground_state": {"method": "r²SCAN+rVV10", "program": "dft", "energy_above_hull_meV_per_atom": 0, "magnetic_order": "none"}, "notes_on_the_results": {"notes": ["Relaxing moves Bi atoms by up to 1.0 Å, so the values are of a face that has rearranged, and may no longer end as it was cut.", "The values leave out spin–orbit coupling, which takes the crystal's gap from 2.22 to 1.91 eV, and can move both band edges."]}, "run_times": {"this_property": ["The learned potential PET-OMat, first guess at the structure, which DFT may not use (20 atoms): 8 s on 4 vCPUs (Intel Xeon).", "The learned potential PET-OMat, screening and relaxations of candidate slabs, 3 runs (at most 128 atoms): from 49 s (1 face) to 5.2 min (13 faces) on 16 vCPUs, summing to 7.1 min.", "r²SCAN+rVV10 relaxation in a fixed cell, 6 runs (cell with vacuum): from 16 s (40 atoms, 5 k-points, 6 steps) to 53 s (60 atoms, 10 k-points, 6 steps) on 16 vCPUs (AMD EPYC), summing to 3.5 min.", "r²SCAN+rVV10 single point, 6 runs (cell with vacuum): from 16 s (40 atoms, 4 k-points) to 34 s (40 atoms, 6 k-points) on 16 vCPUs, summing to 2.5 min.", "r²SCAN+rVV10 single point, 6 runs: from 16 s (20 atoms, 36 k-points) to 31 s (20 atoms, 12 k-points, cell with vacuum) on 4 vCPUs, summing to 2.3 min.", "r²SCAN+rVV10 single point with band energies, 3 runs (cell with vacuum): from 37 s (40 atoms, 12 k-points, bands at 21 k-points) to 64 s (60 atoms, 12 k-points, bands at 21 k-points) on 16 vCPUs (AMD EPYC), summing to 2.3 min.", "r²SCAN+rVV10 single point with band energies, 2 runs (20 atoms, bands at 1 k-point): 14 s (18 k-points) and 18 s (20 k-points) on 4 vCPUs (AMD EPYC).", "HSE06 single point with band energies (20 atoms, 20 k-points, bands at 5 k-points): 24 s on 32 vCPUs (AMD EPYC).", "HSE06 single point, 3 runs (cell with vacuum): from 5.2 min (20 atoms, 8 k-points) to 9.0 min (40 atoms, 4 k-points) on 16 vCPUs (AMD EPYC), summing to 22 min.", "Together these used 10 vCPU-hours.", "These runs were for 3 cuts of its faces together."]}}